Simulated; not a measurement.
{"formula": "Si3N4", "space_group": "P6_3/m", "property": "a dopant's or impurity's charge states, levels and formation energy", "of": {"defect": "interstitial O"}, "series": ["Guests between the atoms in Si3N4 (P6_3/m)", "O between the atoms in different crystals"], "results": {"r²SCAN": {"method": {"name": "r²SCAN supercell at one k-point, searched from several starting structures in PBEsol, with more supplied afterwards, corrected for its size, and set against HSE06's band edges, with the energies of the states that are stable or nearly so from a larger supercell of 168 atoms", "program": "VASP 6.6.1 for the supercells and the alignment of the band edges, and our DFT code for the host's permittivities, gap in HSE06 and competing phases, with our own scripts for the search, the relaxations and the size correction", "known_error": "As it's run here, against 10 measured levels of interstitials (all in Si or Ge), this method was 0.08 eV off on average, or 7% of the gap (18% at worst), where guessing mid-gap is 27% off. Any that it didn't find in the gap (2) count as at its edge. That passed our mark. The tests of the method as it's run here weren't blind: the calculation, and our rules for which values count, were refined after results on those cases had been seen, though nothing was fitted to them. Formation energies were checked only for 8 interstitial 3d metals in Si, and were 0.43 eV (16%) from measured ones on average, and mostly too low.", "formation_energies": "They are VASP's, all raised by 0.06 eV, which is our DFT code's difference from it on single points at a charge of −2, each with its own elements. That is because VASP's PAW files here are lighter."}, "values": {"host_band_gap_in_HSE06_eV": 5.77, "stable_charges": [0, -1, -2], "further_charges_may_be_stable": true, "transition_levels": [{"charges": "0/-1", "above_valence_band_eV": 2.38, "below_conduction_band_eV": 3.39}, {"charges": "-1/-2", "above_valence_band_eV": 2.51, "below_conduction_band_eV": 3.26}], "formation_energy_with_fermi_level_at_valence_band_top_eV": {"0": 5.54, "-1": 7.92, "-2": 10.43}, "formation_energy_with_fermi_level_in_mid_gap_eV": 4.66, "growth_for_these_energies": {"favours_the_defect": "most", "chemical_potentials_from_elements_at_0_K_eV": {"O": -3.86}, "in_equilibrium_with": ["N₂ gas at 1000 K and 1 bar", "solid Si₂ON₂ from the Materials Project"]}, "unpaired_electrons": {"0": 0, "-1": 1, "-2": 0}, "capture_of_a_carrier": {"charge_before": -1, "captures": "electron", "zero_phonon_line_eV": 3.26, "relaxation_energy_eV": 2.32, "mean_phonon_energy_meV": null, "huang_rhys_factor": null, "classical_barrier_to_nonradiative_capture_eV": null, "emission_peak_if_radiative_eV": null, "emission_width_at_300_K_eV": null}}, "bader_charges": {"method": "Bader's partition of r²SCAN's density in our DFT code, on VASP's structures and spins, in units of e. They are usually much smaller than formal charges.", "by_the_cell's_charge": {"+2": {"guest": -1.72, "nearest_neighbours": [{"element": "Si", "count": 3, "mean_charge": 3.24, "in_the_perfect_crystal": 3.22}]}, "+1": {"guest": -1.72, "nearest_neighbours": [{"element": "Si", "count": 3, "mean_charge": 3.24, "in_the_perfect_crystal": 3.22}]}, "0": {"guest": -0.88, "nearest_neighbours": [{"element": "Si", "count": 1, "mean_charge": 3.23, "in_the_perfect_crystal": 3.22}, {"element": "N", "count": 1, "mean_charge": -1.64, "in_the_perfect_crystal": -2.41}]}, "−1": {"guest": -1.05, "nearest_neighbours": [{"element": "Si", "count": 1, "mean_charge": 3.22, "in_the_perfect_crystal": 3.22}, {"element": "N", "count": 1, "mean_charge": -2.25, "in_the_perfect_crystal": -2.41}]}, "−2": {"guest": -1.67, "nearest_neighbours": [{"element": "Si", "count": 2, "mean_charge": 3.22, "in_the_perfect_crystal": 3.22}]}}}, "second_code": {"method": "Our DFT code repeated the stable states in r²SCAN as single points on VASP's structures and spins, with its own PAW files and its own energies of the elements. It then searched each for a lower electronic state, with the spin free and the atoms held. The structures, the band edges, any change in a larger supercell and any hydrogen-like estimate are taken from the first calculation, so those aren't checked.", "levels_above_valence_band": {"(0/−1)": {"VASP_eV": 2.38, "dft_eV": 2.42, "difference_as_percent_of_the_gap": 0.6}, "(−1/−2)": {"VASP_eV": 2.51, "dft_eV": 2.47, "difference_as_percent_of_the_gap": -0.6}}, "formation_energy_from_the_elements_in_mid_gap": {"VASP_eV": 0.75, "dft_eV": 0.8, "difference_as_percent": 7.4}, "search_by_charge": {"+2": "It found no state more than 0.05 eV lower.", "+1": "It found no state more than 0.05 eV lower.", "0": "It found no state more than 0.05 eV lower.", "−1": "It found no state more than 0.05 eV lower.", "−2": "It found no state more than 0.05 eV lower."}}, "g0w0": {"method": "Our DFT code ran G₀W₀ from r²SCAN, without spin–orbit coupling, on the host's own cell, with a k-mesh of 5×2×2, and on the defect's closed shells, with the supercell's 84 sites and one k-point. A closed shell's quasiparticle gives the level with the atoms held, and our own code corrects that for the cell's size, taking its charge as a point. VASP's energy of the relaxation that follows is added where an electron leaves, and subtracted where one arrives. A level that takes several electrons at once is the mean of its steps. These levels weren't converged in the cell's size or checked against measurements, and a d or f level can depend strongly on the functional from which G₀W₀ starts.", "host's_gap_eV": 6.63, "levels": {"(0/−1)": {"r²SCAN's_level_as_percent_of_HSE06's_gap": 41, "G₀W₀'s_level_above_its_valence_band_eV": 3.0, "as_percent_of_its_gap": 45, "steps": [{"from_charge": 0, "to_charge": -1, "G₀W₀'s_level_with_the_atoms_held_eV": 6.52, "r²SCAN's_relaxation_energy_eV": 3.53, "change_in_a_larger_supercell_eV": 0.01}]}}}}, "HSE06": {"method": {"name": "HSE06 supercell at one k-point, with the atoms relaxed from where r²SCAN left them after a search in PBEsol, and from the structures that were supplied afterwards, and corrected for its size, with r²SCAN's changes of energy in a larger supercell of 168 atoms", "program": "Our DFT code, after the semilocal runs in VASP 6.6.1, with our own scripts for the search, the relaxations and the size correction", "known_error": "As it's run here, against 9 measured levels of interstitials (all in Si or Ge), this method was 0.13 eV off on average, or 12% of the gap (28% at worst), where guessing mid-gap is 26% off. Any that it didn't find in the gap (2) count as at its edge. That missed our pass mark, since it lacked over a fifth of the levels. It gave no value for 1 more. The tests of the method as it's run here weren't blind: the calculation, and our rules for which values count, were refined after results on those cases had been seen, though nothing was fitted to them."}, "values": {"host_band_gap_eV": 5.77, "stable_charges": null, "transition_levels": [{"charges": "+2/+1", "above_valence_band_eV": null, "below_conduction_band_eV": null}, {"charges": "+1/0", "above_valence_band_eV": null, "below_conduction_band_eV": null}, {"charges": "0/-2", "above_valence_band_eV": 2.45, "below_conduction_band_eV": 3.32}]}}, "DD-RSH-CAM": {"method": {"name": "DD-RSH-CAM supercell at one k-point, with the atoms relaxed from where r²SCAN left them after a search in PBEsol, and from the structures that were supplied afterwards, and corrected for its size, with r²SCAN's changes of energy in a larger supercell of 168 atoms", "program": "Our DFT code, after the semilocal runs in VASP 6.6.1, with our own scripts for the search, the relaxations and the size correction", "known_error": "As it's run here, against 9 measured levels of interstitials (all in Si or Ge), this method was 0.23 eV off on average, or 20% of the gap (54% at worst), and mostly too high, where guessing mid-gap is 26% off. Any that it didn't find in the gap (2) count as at its edge. That missed our pass mark, since it lacked over a fifth of the levels. It gave no value for 1 more. The tests of the method as it's run here weren't blind: the calculation, and our rules for which values count, were refined after results on those cases had been seen, though nothing was fitted to them."}, "values": {"host_band_gap_eV": 6.87, "stable_charges": null, "transition_levels": [{"charges": "+2/+1", "above_valence_band_eV": null, "below_conduction_band_eV": null}, {"charges": "+1/0", "above_valence_band_eV": null, "below_conduction_band_eV": null}, {"charges": "0/-1", "above_valence_band_eV": 3.11, "below_conduction_band_eV": 3.76}, {"charges": "-1/-2", "above_valence_band_eV": 3.19, "below_conduction_band_eV": 3.68}]}}}, "agreement": "This defect has no settled list of stable charges in HSE06 or DD-RSH-CAM, so the functionals aren't compared on those, or on whether it has donor or acceptor levels. Of the levels that can be compared, (0/−1) differs most: r²SCAN and DD-RSH-CAM put it 41% and 45% of the way up their gaps, and differ by 4% of the gap. Levels that aren't settled in HSE06 and DD-RSH-CAM are left out of this comparison, and may differ more. These results aren't independent: they share the structures that were supplied, the hybrids otherwise start from r²SCAN's structures and spins, or from each other's, and try no other charge, and r²SCAN takes HSE06's band edges.", "formation_energy_from_the_elements_in_mid_gap": {"about": "The guest comes from its element at 0 K, and any atom that it replaces returns to its own, so no compound limits their chemical potentials. The Fermi level is in the middle of HSE06's gap, and each method has its own lowest charge there. The elements have r²SCAN's structures and magnetic orders in each method, but for weak moments and moves worth under 0.05 eV, and any change that r²SCAN found in a larger supercell is added in each. Unless it's noted otherwise, the r²SCAN and rev-vdW-DF2 values are VASP's, shifted by our DFT code's difference from it on single points in r²SCAN. The HSE06 value comes from the same code and supercells as its levels, with no dispersion forces. The rev-vdW-DF2 value comes from single points in VASP on r²SCAN's structures and spins, at each charge within 0.5 eV of the lowest in r²SCAN. HSE06's and rev-vdW-DF2's formation energies haven't been checked against measurements.", "r²SCAN": {"program": "VASP, shifted towards our DFT code", "charge": -2, "energy_eV": 0.8}, "HSE06": {"no_value": "It isn't settled in this method."}, "rev-vdW-DF2": {"program": "VASP, shifted towards our DFT code", "charge": -2, "energy_eV": 0.39}, "agreement": {"on_the_sign": "they agree", "spread_eV": 0.41, "spread_as_percent_of_the_mean_size": 69}}, "explaining_quantities": {"about": "These are for the first supercell, and the charges that came out stable, except those whose energy is only an estimate. Each functional relaxes from the last one's structure, and stops once it's predicted to gain under 8 meV more (16 in r²SCAN, after its first step), so distances may be a few hundredths of an Å off its own minimum, or still the last one's. One k-point can split bonds that should be equal, by as much as 6% for a soft centre in a narrow gap, and so a splitting of that size doesn't show a real distortion. A guest's move off its site may be false too. Orbitals are Kohn–Sham ones at the supercell's one k-point, which misses the band edges, and count from that functional's own valence-band top with no correction for the cell's charge, so they aren't transition levels. The nearest atoms needn't all be bonded.", "host_band_edges_on_r²SCAN's_structure_with_the_mean_potentials_aligned": {"r²SCAN": {"valence_band_top_eV": 0.0, "conduction_band_bottom_eV": 4.98}, "HSE06": {"valence_band_top_eV": -0.69, "conduction_band_bottom_eV": 5.08}}, "host_static_permittivity_in_r²SCAN_principal_values": [7.8, 7.8, 7.8], "r²SCAN": {"moments_and_shares": "within VASP's atomic spheres", "by_charge": {"+2": {"is_settled": false, "nearest_atoms_Å": {"Si": [1.76, 1.76, 1.83], "N": [2.53]}, "largest_move_of_a_host_atom_Å": 2.31, "the_cell's_moment_μB": 0, "highest_filled_orbital": {"eV": -0.35, "percent_on_the_guest": 0}, "lowest_empty_orbital": {"eV": 0.77, "percent_on_the_guest": 0}}, "+1": {"is_settled": false, "nearest_atoms_Å": {"Si": [1.74, 1.74, 1.9], "N": [2.51]}, "largest_move_of_a_host_atom_Å": 2.28, "the_cell's_moment_μB": 1, "moment_on_the_guest_μB": 0.0, "highest_filled_orbital": {"eV": 0.35, "percent_on_the_guest": 0}, "lowest_empty_orbital": {"eV": 2.0, "percent_on_the_guest": 0}}, "0": {"no_atom_moved_in_this_functional": true, "nearest_atoms_Å": {"N": [1.51, 2.54, 2.54], "Si": [1.8]}, "largest_move_of_a_host_atom_Å": 0.18, "the_cell's_moment_μB": 0, "highest_filled_orbital": {"eV": -0.19, "percent_on_the_guest": 4}, "lowest_empty_orbital": {"eV": 4.52, "percent_on_the_guest": 49}}, "-1": {"nearest_atoms_Å": {"Si": [1.77], "N": [2.15, 2.5, 2.55]}, "largest_move_of_a_host_atom_Å": 0.31, "the_cell's_moment_μB": 1, "moment_on_the_guest_μB": 0.62, "highest_filled_orbital": {"eV": 0.3, "percent_on_the_guest": 63}, "lowest_empty_orbital": {"eV": 2.61, "percent_on_the_guest": 71}}, "-2": {"no_atom_moved_in_this_functional": true, "nearest_atoms_Å": {"Si": [1.62, 1.9], "N": [2.41, 2.59]}, "largest_move_of_a_host_atom_Å": 1.18, "the_cell's_moment_μB": 0, "highest_filled_orbital": {"eV": 0.66, "percent_on_the_guest": 0}, "lowest_empty_orbital": {"eV": 5.21, "percent_on_the_guest": 0}}}}, "HSE06": {"moments_and_shares": "Hirshfeld's and Voronoi's, in our DFT code", "by_charge": {"+2": {"is_settled": false, "nearest_atoms_Å": {"Si": [1.76, 1.76, 1.82], "N": [2.53]}, "largest_move_of_a_host_atom_Å": 2.31, "the_cell's_moment_μB": 0, "highest_filled_orbital": {"eV": -0.37, "percent_on_the_guest": 0}, "lowest_empty_orbital": {"eV": 1.98, "percent_on_the_guest": 0}}, "+1": {"is_settled": false, "nearest_atoms_Å": {"Si": [1.74, 1.74, 1.9], "N": [2.52]}, "largest_move_of_a_host_atom_Å": 2.29, "the_cell's_moment_μB": 1, "moment_on_the_guest_μB": 0.0, "highest_filled_orbital": {"eV": 0.38, "percent_on_the_guest": 0}, "lowest_empty_orbital": {"eV": 3.16, "percent_on_the_guest": 1}}, "0": {"is_settled": false, "nearest_atoms_Å": {"N": [1.5, 2.53, 2.53], "Si": [1.79]}, "largest_move_of_a_host_atom_Å": 0.17, "the_cell's_moment_μB": 0, "highest_filled_orbital": {"eV": -0.23, "percent_on_the_guest": 2}, "lowest_empty_orbital": {"eV": 5.74, "percent_on_the_guest": 19}}, "-2": {"is_settled": false, "nearest_atoms_Å": {"Si": [1.62, 1.89], "N": [2.41, 2.59]}, "largest_move_of_a_host_atom_Å": 1.19, "the_cell's_moment_μB": 0, "highest_filled_orbital": {"eV": 0.61, "percent_on_the_guest": 0}, "lowest_empty_orbital": {"eV": 6.02, "percent_on_the_guest": 0}}}}, "DD-RSH-CAM": {"moments_and_shares": "Hirshfeld's and Voronoi's, in our DFT code", "by_charge": {"+2": {"is_settled": false, "nearest_atoms_Å": {"Si": [1.76, 1.76, 1.82], "N": [2.53]}, "largest_move_of_a_host_atom_Å": 2.33, "the_cell's_moment_μB": 0, "highest_filled_orbital": {"eV": -0.38, "percent_on_the_guest": 0}, "lowest_empty_orbital": {"eV": 3.29, "percent_on_the_guest": 0}}, "+1": {"is_settled": false, "nearest_atoms_Å": {"Si": [1.73, 1.73, 1.91], "N": [2.52]}, "largest_move_of_a_host_atom_Å": 2.3, "the_cell's_moment_μB": 1, "moment_on_the_guest_μB": 0.0, "highest_filled_orbital": {"eV": 0.28, "percent_on_the_guest": 0}, "lowest_empty_orbital": {"eV": 4.52, "percent_on_the_guest": 1}}, "0": {"is_settled": false, "nearest_atoms_Å": {"N": [1.47, 2.51, 2.51], "Si": [1.76]}, "largest_move_of_a_host_atom_Å": 0.16, "the_cell's_moment_μB": 0, "highest_filled_orbital": {"eV": -0.25, "percent_on_the_guest": 1}, "lowest_empty_orbital": {"eV": 7.0, "percent_on_the_guest": 5}}, "-1": {"is_settled": false, "nearest_atoms_Å": {"Si": [1.75], "N": [2.18, 2.48, 2.49]}, "largest_move_of_a_host_atom_Å": 0.32, "the_cell's_moment_μB": 1, "moment_on_the_guest_μB": 0.77, "highest_filled_orbital": {"eV": -0.05, "percent_on_the_guest": 15}, "lowest_empty_orbital": {"eV": 5.61, "percent_on_the_guest": 65}}, "-2": {"is_settled": false, "nearest_atoms_Å": {"Si": [1.61, 1.88], "N": [2.4, 2.58]}, "largest_move_of_a_host_atom_Å": 1.19, "the_cell's_moment_μB": 0, "highest_filled_orbital": {"eV": 0.66, "percent_on_the_guest": 0}, "lowest_empty_orbital": {"eV": 7.13, "percent_on_the_guest": 0}}}}}, "structure": {"host": {"relaxed_in": "r²SCAN", "relaxed_by": "our DFT code", "cell": {"a": 7.606, "c": 2.906}, "sites": [["Si", "6h", 0.1754, 0.406, 0.25], ["N", "2c", "1/3", "2/3", 0.25], ["N", "6h", 0.3303, 0.2991, 0.25]], "starting_structure": "a measured one from the Crystallography Open Database"}, "defect_in_r²SCAN": {"supercell_vectors_Å": [[3.803, -6.587, 5.812], [-7.606, 0.0, 5.812], [-3.803, -6.587, -5.812]], "the_16_nearest_atoms_from_the_guest_by_charge_Å": {"+2, not settled": [["Si", -0.7, -0.6, -1.5], ["Si", -0.69, -0.6, 1.51], ["Si", 1.5, 1.04, 0.01], ["N", 2.48, -0.49, 0.08], ["N", -2.23, 0.13, -1.44], ["N", -2.22, 0.14, 1.48], ["N", 1.42, 1.89, -1.45], ["N", 1.47, 1.89, 1.47], ["N", -0.84, -2.29, -1.42], ["N", -0.83, -2.29, 1.43], ["N", 0.2, -0.11, -2.88], ["N", 0.24, -0.14, 2.87], ["Si", -3.05, 0.59, 0.02], ["N", 3.23, 0.5, -0.06], ["Si", 1.58, 0.94, -2.89], ["Si", 1.61, 0.92, 2.91]], "+1, not settled": [["Si", -0.68, -0.59, -1.49], ["Si", -0.67, -0.59, 1.5], ["Si", 1.58, 1.05, 0.0], ["N", 2.47, -0.44, 0.05], ["N", -2.21, 0.14, -1.45], ["N", -2.21, 0.15, 1.48], ["N", 1.41, 1.91, -1.46], ["N", 1.43, 1.91, 1.47], ["N", -0.81, -2.29, 1.43], ["N", -0.81, -2.29, -1.43], ["N", 0.26, -0.14, 2.87], ["N", 0.21, -0.11, -2.88], ["Si", -3.03, 0.6, 0.02], ["N", 3.29, 0.61, -0.02], ["Si", 1.59, 0.95, -2.88], ["Si", 1.62, 0.94, 2.89]], "0": [["N", 0.33, -1.47, 0.0], ["Si", 1.78, -0.3, 0.0], ["N", 1.96, 0.56, -1.51], ["N", 1.96, 0.56, 1.51], ["Si", -0.43, -1.99, -1.53], ["Si", -0.44, -1.99, 1.53], ["N", -2.0, -1.29, 1.46], ["N", -2.0, -1.29, -1.47], ["N", 0.81, 2.68, 0.0], ["Si", -2.8, -0.8, 0.0], ["N", -3.0, 0.92, 0.0], ["Si", 1.64, 2.26, 1.47], ["Si", 1.64, 2.26, -1.47], ["N", 0.43, -1.42, -2.91], ["N", 0.42, -1.43, 2.91], ["N", 3.15, -1.43, 0.0]], "-1": [["Si", -1.64, 0.65, 0.1], ["N", -0.56, 2.07, 0.13], ["N", -2.06, -0.2, -1.4], ["N", -0.92, -2.38, 0.11], ["N", -1.96, -0.19, 1.62], ["Si", 0.32, 2.35, -1.33], ["Si", 0.31, 2.37, 1.59], ["N", 1.91, 1.67, -1.33], ["Si", -1.73, -1.89, -1.35], ["Si", 2.71, 1.16, 0.12], ["N", 1.9, 1.65, 1.58], ["N", 2.94, -0.56, 0.12], ["Si", -1.72, -1.89, 1.58], ["Si", 0.7, -3.01, 0.12], ["N", 1.53, -2.54, -1.33], ["N", 1.53, -2.52, 1.57]], "-2": [["Si", -0.09, -1.62, -0.01], ["Si", 1.53, 1.12, 0.0], ["N", 2.38, -0.41, -0.01], ["N", 1.0, 1.87, -1.5], ["N", 1.0, 1.87, 1.5], ["N", -1.43, 2.19, 0.0], ["N", -1.77, -2.02, -0.01], ["N", 0.71, -2.16, 1.45], ["N", 0.7, -2.16, -1.47], ["Si", -2.75, 1.05, -0.01], ["Si", 2.21, -1.29, 1.49], ["Si", 2.2, -1.3, -1.49], ["Si", -0.57, 2.58, 1.46], ["Si", -0.58, 2.58, -1.47], ["N", -2.76, 0.1, 1.45], ["N", -2.77, 0.11, -1.47]]}}}, "notes": {"on all the methods": ["Charges from +2 to −2 were calculated, in a supercell of 84 atoms whose images lie 9.6 Å apart. There, at one mean-value k-point, away from Γ, VASP relaxed 92 defect structures with PBEsol, and then, with r²SCAN, the best at each charge that the defect held. A relaxation stops, often at its first step in the second functional, once it is predicted to gain under 4 meV more in the first or 8 meV in the second (16 after its first step), and that gain is counted. One that runs out of steps may have up to 50 meV left. The size correction (after Kumagai and Oba) uses a static permittivity of 7.7 to 7.8 by axis. Of the structures in PBEsol, 60 began from random places, at charges of +2, +1, 0, −1 and −2, and 13 of these came to no usable end. Where PBEsol left other forms near the best there, the lowest few were relaxed in r²SCAN too. Last, seven in PBEsol began from the best structure of a nearby charge. That stage, with its finds carried to nearby charges, lowered the first supercell's own state by 0.81 eV at 0 and 0.12 eV at −1. Since the first supercell's size can decide between close structures, one more of them, at a charge of −1, was relaxed in r²SCAN in a larger one too. No clearly lower state came of that. After all that, three more structures were supplied, since other runs of ours suggested a lower state or a further stable charge. At +2, +1 and −2 there were three that we had reached by relaxations, at this charge or others, from a structure that a separate search of ours by DFT had found for the same defect in another supercell. Each was relaxed in r²SCAN in the first supercell and, if it was sound there, in the larger one, which decides. That lowered r²SCAN's own state by 1.10 eV at +2, 0.46 eV at +1 and 0.22 eV at −2. Each form that we had reached so was also tried in PBEsol at any nearby charge where it seemed promising, and only the best were supplied.", "But for what was supplied, only its likeliest places and some random ones were calculated, so a lower one may have been missed.", "A guest that takes a host atom's site, and leaves that atom between the others, can count as this defect too, but the search often misses such forms. The values aren't compared with those of the two as separate defects, which may cost less.", "At a charge of +2 and +1 it has in effect taken one N's site in the first supercell, so the atom without a site is the host's.", "Only the nearest neighbours are listed, so longer bonds may be left out.", "Every value leaves out spin–orbit coupling, which in r²SCAN hardly changes the host's gap.", "The host was relaxed with its symmetry kept. On a coarser k-mesh that both codes took, VASP's gap with the supercell's PAW files differs from our DFT code's in HSE06 by −0.003 eV (−0.1%), and in DD-RSH-CAM by +0.005 eV (+0.1%).", "DD-RSH-CAM's share of exact exchange comes from the electronic permittivity in r²SCAN, and wasn't made self-consistent. Fitted to the screening in the random-phase approximation on r²SCAN's bands, its inverse range is 1.46 Å⁻¹.", "The search can still miss a lower structure. In 91 settled defects of a random sample, twelve further random starting structures at each charge that they held lowered the least energy at some Fermi level by over 0.1 eV in 11, in r²SCAN's first supercell. The median of those falls was 0.4 eV (17% of the gap), and the largest 1.9 eV. Counting unstable charges too, 27 of 424 states fell by over 0.1 eV. This record's values include no such further random structures.", "At a charge of −1, the stage with random starts replaced the search's earlier state, for a gain of under 0.5 eV. That earlier state may not have gone on to any larger supercell or hybrid, where it could be the lower. ", "To scale any error here, 0.1 eV is 1.7% of this crystal's gap in HSE06. The tests and other runs of ours that the methods' notes cite mostly used earlier builds of the programs."], "on r²SCAN": ["Aligned by the mean electrostatic potential, HSE06's valence-band top lies 0.69 eV below r²SCAN's, and its conduction-band bottom 0.10 eV above r²SCAN's, whose gap is 4.98 eV with the supercell's settings. Unless it is said below, a deep level stays put while those edges move, so its depth changes by that edge's shift.", "With r²SCAN, VASP also relaxed the states that are stable or nearly so in a larger supercell, of 168 atoms whose images lie 13.2 Å apart, and corrected them likewise. That changed their energies by +0.09 eV at +2, +0.05 eV at +1, +0.01 eV at 0, +0.02 eV at −1 and +0.19 eV at −2. The results include those changes, while the structures and the relaxation that follows a capture are the first cell's. Any other charge takes the change of the nearest one that was repeated. Counting from the valence-band top, the first cell alone gave (+2/+1) at 0.57 eV; (+1/0) at 0.60 eV; (0/−2) at 2.36 eV. Not all of that is settled. A still larger cell might move (−1/−2) and the formation energy by up to as much again, either way.", "At a charge of −2, it has 2 Si at 1.62 to 1.90 Å, and one Si atom has moved 1.2 Å towards it. At a charge of −1, with one unpaired electron and 72% of the atoms' spin on one O, it has 1 Si at 1.77 Å and 1 N at 2.15 Å. At a charge of 0, it has 1 N at 1.51 Å and 1 Si at 1.80 Å. At a charge of +1, with one unpaired electron and 84% of the atoms' spin on two N, it has 3 Si at 1.74 to 1.90 Å, and one N atom has moved 2.3 Å away from it, and two N have formed a bond of 1.33 Å. At a charge of +2, it has 3 Si at 1.76 to 1.83 Å, and one N atom has moved 2.3 Å away from it, and two N have formed a bond of 1.25 Å.", "From its element at 0 K, whatever else that would form, it costs 3.86 eV less.", "At a charge of −1 the defect can capture an electron from the conduction-band bottom, which frees 3.26 eV. The atoms then move, by 6.6 amu^½ Å in mass-weighted distance, and give 2.32 eV to phonons, so the emission peaks at 0.94 eV. Of that relaxation, 0.46 eV is the correction for the cell's size, mostly for the ions' polarisation beyond it. The motion and its forces are only those within the cell. Any error in HSE06's gap passes into these energies. So this capture's relaxation may include a step from one well to another, which one pair of parabolas doesn't describe, and no phonon energy, Huang–Rhys factor, barrier or width is given. By these energies so much of what the capture frees goes to phonons that it would hardly give light, so its peak is only for information. The electron is taken from its band's edge, though by this method it first traps itself in this crystal, by perhaps 0.28 eV, which would lower the zero-phonon line by as much. In our tests of an earlier version of this method in GaN, emission peaks were 0.15 to 0.9 eV too low, or 4 to 26% of its gap.", "At a charge of +1, but for the move of the valence-band top to HSE06's, holes are bound hardly more deeply than in the perfect crystal, if at all, and may lie on the host. So that charge isn't counted. Whether a charge more positive than 0 is stable isn't known, since that turns on an energy that this method can't give.", "These numbers aren't settled, and are only for information. With the Fermi level at the valence-band top, the formation energy came out at 4.45 eV at a charge of +2 and 4.98 eV at +1. Counted from the valence-band top, the runs put the level (+2/+1) at 0.52 eV and the level (+1/0) at 0.57 eV.", "N₂ and O₂ are taken as no richer than at 1000 K and 1 bar, and all else is at 0 K. With the Fermi level less than 0.55 eV below the conduction-band bottom its energy is below zero, so it would form until it had pushed the Fermi level back.", "The charge −1 is stable by only 0.06 eV, which is within this method's error, so it may not be stable at all. HSE06 often makes so wide a gap too narrow, by a few tenths of an eV or, in the widest, by over 2 eV, so levels may lie further from one edge or both than is given, and one just inside the true gap may be missed. The edges' error also passes into the formation energies of charged states, and of those with a shallow or localised carrier.", "The chemical potentials rest on energies at 0 K in r²SCAN, by our DFT code, of the elements, the host and any competing phases, each relaxed within its symmetry and searched for lower magnetic states in small cells. Those phases were picked from lists of known and predicted crystals by earlier calculations and learned potentials' estimates, so one may have been missed. Unmeasured cells that seem to be only the host with a little of the guest weren't counted."], "on HSE06": ["Our DFT code then relaxed the perfect cell and eight of the defect's structures in HSE06, on the same lattice. The perfect cell's atoms hardly moved. The valence-band top and the gap of 5.77 eV are HSE06's by our DFT code for the crystal's own cell, whose atoms were relaxed likewise, but on a k-mesh and with its symmetry kept. That hardly changed the gap.", "The study in r²SCAN has these doubts. At a charge of +1, but for the move of the valence-band top to HSE06's, holes are bound hardly more deeply than in the perfect crystal, if at all, and may lie on the host. So that charge isn't counted. Whether a charge more positive than 0 is stable isn't known, since that turns on an energy that this method can't give. The hybrid started only from what was supplied, and from that study's structures, so a level beside a charge of +1 isn't settled here either.", "At each structure's end our DFT code searched for a lower electronic state, with the net spin free. The atoms were held in that search, so it can miss a state that is lower only once they have moved. For the states that count it found none more than 0.03 eV lower.", "Last, this hybrid relaxed the defect straight from each supplied structure. At +2, +1 and −2 that gave the state that counts, whose gain on relaxing is from there.", "With r²SCAN, VASP also relaxed the states that are stable or nearly so in a larger supercell, of 168 atoms whose images lie 13.2 Å apart, and corrected them likewise. That changed their energies by +0.09 eV at +2, +0.05 eV at +1, +0.01 eV at 0, +0.02 eV at −1 and +0.19 eV at −2. HSE06 wasn't run in that cell, and its energies at those charges are given the same changes. A still larger cell might move a level by up to as much again, either way. Any other charge takes the change of the nearest one that was repeated.", "As the Fermi level rises through the gap, the defect's charge seems to go from +2 to +1, then 0, then −2. (+2/+1) isn't settled, and came out 0.45 eV above the valence-band top and 5.31 eV below the conduction-band bottom. (+1/0) isn't settled, and came out 0.60 eV above the valence-band top and 5.17 eV below the conduction-band bottom. (0/−2) lies 2.45 eV above the valence-band top and 3.32 eV below the conduction-band bottom. It takes more than one electron at once, but there the charge −1 lies 0.08 eV higher, so near that a negative U isn't shown.", "Counting from the valence-band top, the study from r²SCAN's energies, in the same gap, has (+2/+1) at 0.52 eV; (+1/0) at 0.57 eV; (0/−1) at 2.38 eV; (−1/−2) at 2.51 eV. Not all of that study's levels are settled.", "At a charge of −2, it has 2 Si at 1.62 to 1.89 Å, and one Si atom has moved 1.2 Å towards it. At a charge of 0, it has 1 N at 1.50 Å and 1 Si at 1.79 Å. At a charge of +1, with one unpaired electron and 74% of the atoms' spin on two N, it has 3 Si at 1.74 to 1.90 Å, and one N atom has moved 2.3 Å away from it, and two N have formed a bond of 1.32 Å. At a charge of +2, it has 3 Si at 1.76 to 1.82 Å, and one N atom has moved 2.3 Å away from it, and two N have formed a bond of 1.23 Å.", "The defect's own relaxation in HSE06 gained 0.02 eV at +2, 0.02 eV at +1, 0.01 eV at 0, 0.02 eV at −1 and 0.00 eV at −2.", "The following capture's numbers are only for information, and aren't settled, since one of its two states isn't counted as stable. At a charge of 0 the defect can capture an electron from the conduction-band bottom, which frees 3.24 eV. The atoms then move, by 2.5 amu^½ Å in mass-weighted distance, and give 3.50 eV to phonons, which is more than that, so it gives off no light. Of that relaxation, 0.19 eV is the correction for the cell's size, mostly for the ions' polarisation beyond it. The motion and its forces are only those within the cell. By the forces that set off that motion, the phonons' mean energy is 44 meV, and so the Huang–Rhys factor is 79. The two states' parabolas cross 0.01 eV up, which is the classical barrier to capture without light. Any error in HSE06's gap passes into these energies. This capture is at the level (0/−1), 2.53 eV above the valence-band top and 3.24 eV below the conduction-band bottom. That isn't among the levels above, since the state at a charge of −1 misses being stable by 0.08 eV where it comes nearest. In that state, with one unpaired electron and 70% of the atoms' spin on one O, it has 1 Si at 1.76 Å.", "HSE06 often makes so wide a gap too narrow, by a few tenths of an eV or, in the widest, by over 2 eV, so levels may lie further from one edge or both than is given, and one just inside the true gap may be missed.", "The search can miss holes that are trapped on separate anions, and the hybrid was given a further start for them only where its notes say so, on one choice of atoms. So a state with several holes may lie lower than any here, by some tenths of an eV or more, which would move or add levels on the valence band's side."], "on DD-RSH-CAM": ["Our DFT code then relaxed the perfect cell and eight of the defect's structures in DD-RSH-CAM, on the same lattice. The perfect cell's atoms moved by up to 0.01 Å, which gained 0.00 eV, and the defect's structures were given the same moves beforehand. The valence-band top and the gap of 6.87 eV are DD-RSH-CAM's by our DFT code for the crystal's own cell, whose atoms were relaxed likewise, but on a k-mesh and with its symmetry kept. That hardly changed the gap. DD-RSH-CAM's share of exact exchange falls from 100% at short range to 25% at long range, which is the inverse of the crystal's electronic permittivity, and is half way between at 0.3 Å.", "The study in r²SCAN has these doubts. At a charge of +1, but for the move of the valence-band top to HSE06's, holes are bound hardly more deeply than in the perfect crystal, if at all, and may lie on the host. So that charge isn't counted. Whether a charge more positive than 0 is stable isn't known, since that turns on an energy that this method can't give. The hybrid started only from what was supplied, and from that study's structures, so a level beside a charge of +1 isn't settled here either.", "At each structure's end our DFT code searched for a lower electronic state, with the net spin free. The atoms were held in that search, so it can miss a state that is lower only once they have moved. For the states that count it found none more than 0.03 eV lower.", "Last, this hybrid relaxed the defect straight from each supplied structure. At +2, +1 and −2 that gave the state that counts, whose gain on relaxing is from there.", "With r²SCAN, VASP also relaxed the states that are stable or nearly so in a larger supercell, of 168 atoms whose images lie 13.2 Å apart, and corrected them likewise. That changed their energies by +0.09 eV at +2, +0.05 eV at +1, +0.01 eV at 0, +0.02 eV at −1 and +0.19 eV at −2. DD-RSH-CAM wasn't run in that cell, and its energies at those charges are given the same changes. A still larger cell might move a level by up to as much again, either way. Any other charge takes the change of the nearest one that was repeated.", "As the Fermi level rises through the gap, the defect's charge seems to go from +2 to +1, then 0, then −1, then −2. (+2/+1) isn't settled, and came out 1.05 eV above the valence-band top and 5.82 eV below the conduction-band bottom. (+1/0) isn't settled, and came out 1.46 eV above the valence-band top and 5.41 eV below the conduction-band bottom. (0/−1) lies 3.11 eV above the valence-band top and 3.76 eV below the conduction-band bottom. (−1/−2) lies 3.19 eV above the valence-band top and 3.68 eV below the conduction-band bottom.", "Counting from the valence-band top, the study from r²SCAN's energies, in HSE06's gap of 5.8 eV, has (+2/+1) at 0.52 eV; (+1/0) at 0.57 eV; (0/−1) at 2.38 eV; (−1/−2) at 2.51 eV. That puts (+2/+1) 5.24 eV, (+1/0) 5.20 eV, (0/−1) 3.39 eV and (−1/−2) 3.26 eV below HSE06's conduction-band bottom. Not all of that study's levels are settled.", "At a charge of −2, it has 2 Si at 1.61 to 1.88 Å, and one Si atom has moved 1.2 Å towards it. At a charge of −1, with one unpaired electron and 76% of the atoms' spin on one O, it has 1 Si at 1.75 Å. At a charge of 0, it has 1 N at 1.47 Å and 1 Si at 1.76 Å. At a charge of +1, with one unpaired electron and 77% of the atoms' spin on two N, it has 3 Si at 1.73 to 1.91 Å, and one N atom has moved 2.3 Å away from it, and two N have formed a bond of 1.30 Å. At a charge of +2, it has 3 Si at 1.76 to 1.82 Å, and one N atom has moved 2.3 Å away from it, and two N have formed a bond of 1.21 Å.", "The defect's own relaxation in DD-RSH-CAM gained 0.07 eV at +2, 0.06 eV at +1, 0.04 eV at 0, 0.03 eV at −1 and 0.03 eV at −2.", "At a charge of −1 the defect can capture an electron from the conduction-band bottom, which frees 3.68 eV. Its luminescence isn't settled, since in one parabola the forces would account for under half of the relaxation within the cell (as where a bond forms or breaks, or more rarely where one k-point sets the two states' unlike orientations apart in energy). The atoms then move, by 6.6 amu^½ Å in mass-weighted distance. Any error in DD-RSH-CAM's gap passes into these energies. So this capture's relaxation may include a step from one well to another, which one pair of parabolas doesn't describe, and no phonon energy, Huang–Rhys factor, barrier or width is given.", "The charge −1 is stable by only 0.04 eV, which is within this method's error, so it may not be stable at all.", "The search can miss holes that are trapped on separate anions, and the hybrid was given a further start for them only where its notes say so, on one choice of atoms. So a state with several holes may lie lower than any here, by some tenths of an eV or more, which would move or add levels on the valence band's side."]}, "run_times": ["HSE06 single point, with a search for lower states, in our DFT code (84 atoms): 14 s on one H100.", "HSE06 relaxation, with a search for lower states, in our DFT code, 6 runs (84 to 85 atoms): 12 to 19 s each on one H200.", "HSE06 band edges of the host in our DFT code, 2 runs (14 atoms): 9 to 32 s each on 16 vCPUs (AMD EPYC, Intel Xeon).", "HSE06 relaxation of the host's own cell in our DFT code (14 atoms): 15 s on 8 vCPUs (AMD EPYC).", "DD-RSH-CAM single point, with a search for lower states, in our DFT code (84 atoms): 20 s on one H200.", "DD-RSH-CAM relaxation, with a search for lower states, in our DFT code, 7 runs (84 to 85 atoms): 16 to 28 s each on one H100.", "DD-RSH-CAM band edges of the host in our DFT code, 2 runs (14 atoms): 15 to 90 s each on 16 vCPUs (AMD EPYC, Intel Xeon).", "DD-RSH-CAM relaxation of the host's own cell in our DFT code (14 atoms): 55 s on 8 vCPUs (Intel Xeon).", "DD-RSH-CAM relaxation, with a search for lower states, in our DFT code, 3 runs (85 atoms): 23 to 37 s each on one H200.", "HSE06 relaxation, with a search for lower states, in our DFT code, 3 runs (85 atoms): 14 to 20 s each on one H100.", "HSE06 single point, with a search for lower states, in our DFT code (85 atoms): 19 s on one H200.", "HSE06 relaxation, with a search for lower states, in our DFT code (85 atoms): 882 s on 8 vCPUs (Intel Xeon).", "DD-RSH-CAM single point, with a search for lower states, in our DFT code (85 atoms): 14 s on one H100.", "HSE06 single point of a reference in our DFT code (2 atoms): 10 s on 8 vCPUs (AMD EPYC).", "r²SCAN single point, with a search for lower states, in our DFT code, 6 runs (84 to 85 atoms): 49 to 89 s each on 8 vCPUs (AMD EPYC, AMD EPYC 9755, Intel Xeon).", "r²SCAN single point of a reference in our DFT code (2 atoms): 9 s on 8 vCPUs (AMD EPYC).", "G₀W₀ of the host in our DFT code (14 atoms): 13 s on 16 vCPUs (AMD EPYC).", "G₀W₀ of a doped supercell in our DFT code, 2 runs (85 atoms): 75 to 99 s each on 16 vCPUs (AMD EPYC, AMD EPYC 9755)."]}